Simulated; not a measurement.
{"material": "amorphous Si₃₂Al₃₁B₃₁Zr₆ oxide", "family": "silicate glasses and oxynitrides", "design": {"base": "Si", "second": "Al", "second_percent": 31, "third": "B", "third_percent": 31, "fourth": "Zr", "fourth_percent": 6, "nitrogen": 0}, "nominal_atomic_percent": {"Al": 11.52, "B": 11.52, "O": 62.83, "Si": 11.9, "Zr": 2.23}, "method": "One cell of this glass, which learned potentials quenched from the melt and DFT then relaxed. One cell's values scatter about the glass's. Springs kept the hot anions from pairing. So fast a quench leaves more disorder than a real glass has, and the composition may really crystallise or unmix. VASP then calculated the cells in r²SCAN+rVV10 at one k-point, without spin. A cell counts as relaxed if no force is over 0.15 eV/Å. A learned potential proposes how the ions follow a strain or a field, and directions in which it slides are pinned. That can leave one cell's modulus a fifth too high. The moduli are Voigt's averages, an upper bound. Neighbours are counted within 1.32 times the cation's usual distance to its three nearest anions, and their means are over the cations. The mean bond length averages each kind of bond's median. The formation energy is from the elements' crystals and molecules, whose runs had their own cutoff and k-meshes, with no correction. The electrons' responses are plain r²SCAN's. The spectrum is of independent electrons on a finer mesh, with the empty bands raised by HSE06's shift. Tauc's line is fitted where α is 30,000 to 100,000 per cm, and no gap is given where it ends well below the cells' lowest transitions. The index is at 633 nm, from ε∞ in a finite field, with that spectrum's dispersion.", "check_against_measurements": {"summary": "Against measurements on dense films and bulk glasses of oxides and oxynitrides, this method's mean error, and its root-mean-square error in a change, were: density 1% low and 5% (45 cases); Young's modulus 18% low and 21% (29 cases); index 1% high and 3% (34 cases); dielectric constant κ 3% low and 37% (76 cases); Tauc gap 13% low and 23% (31 cases, and 1 with no value). Over amorphous materials of all sorts, they were 1% high and 2% for 50 bond lengths, and 1% high and 13% for 53 coordination numbers. No formation energy or thermal conductivity was compared.", "properties": {"density": {"bar": "met", "least_change_taken_as_resolved": "12%"}, "Young's modulus": {"bar": "missed, with an error in a change of 21% (23% among films), against a bar of 11% and 64% for predicting no change", "least_change_taken_as_resolved": "26%"}, "refractive index": {"bar": "missed, with an error in a change of 4.1% among films, against a bar of 3.5% and 19% for predicting no change", "least_change_taken_as_resolved": "7%"}, "dielectric constant κ": {"bar": "missed, with an error in a change of 37% (45% among films), against a bar of 15% and 90% for predicting no change", "least_change_taken_as_resolved": "57%"}, "Tauc gap": {"bar": "missed, with an error in a change of 23%, against a bar of 9% and 39% for predicting no change", "least_change_taken_as_resolved": "26%"}, "mean bond length": {"bar": "missed, with an error in a change of 2.7% among films, against a bar of 2% and 22% for predicting no change", "least_change_taken_as_resolved": "4%"}, "mean coordination number": {"bar": "missed, with an error in a change of 13% (15% among films), against a bar of 10% and 69% for predicting no change", "least_change_taken_as_resolved": "17%"}}}, "atoms_in_the_cell": {"Al": 12, "B": 12, "O": 64, "Si": 12, "Zr": 2}, "density_g_per_cm3": 2.417, "youngs_modulus_gpa": 58.239, "mean_coordination": 3.947, "mean_bond_length_angstrom": 1.652, "formation_energy_ev_per_atom": -2.922, "bulk_modulus_gpa": 45.158, "shear_modulus_gpa": 22.66, "failures": [], "structure_from_the_learned_potential": {"cubic_cell_side_angstrom": 11.096, "positions_angstrom": {"Al": [[7.744, 7.755, 7.658], [7.248, 3.609, 3.183], [6.842, 9.152, 10.466], [9.338, 7.665, 9.791], [1.356, 0.933, 3.938], [0.732, 3.308, 6.142], [5.791, 9.447, 7.256], [5.31, 5.266, 7.674], [10.218, 0.867, 5.878], [3.743, 10.951, 5.987], [0.567, 7.149, 0.732], [1.738, 1.021, 7.729]], "B": [[3.667, 10.622, 3.102], [5.565, 6.915, 0.008], [0.51, 6.34, 9.154], [8.317, 10.251, 5.986], [4.581, 0.711, 8.558], [1.198, 7.779, 4.851], [3.055, 2.396, 5.354], [9.767, 3.431, 4.583], [1.03, 9.929, 5.985], [3.224, 7.25, 0.489], [6.056, 1.508, 4.815], [2.536, 1.925, 9.811]], "O": [[8.471, 4.442, 10.518], [1.747, 2.533, 4.812], [10.113, 2.662, 0.401], [5.657, 1.357, 9.016], [10.79, 6.787, 10.242], [7.403, 9.339, 6.51], [9.918, 2.11, 4.658], [0.408, 11.029, 5.056], [4.113, 9.35, 3.237], [0.034, 7.28, 5.443], [2.047, 7.77, 0.106], [0.927, 1.124, 2.302], [8.576, 9.896, 2.129], [3.414, 6.723, 1.764], [3.776, 5.416, 8.371], [5.379, 0.571, 5.299], [1.368, 5.363, 9.46], [6.316, 7.935, 0.45], [7.385, 5.904, 4.795], [5.66, 4.333, 3.143], [5.289, 1.863, 0.436], [6.132, 5.683, 10.868], [7.775, 3.162, 1.64], [6.617, 9.044, 3.753], [6.199, 6.935, 6.949], [2.064, 10.59, 6.815], [10.579, 4.293, 5.352], [5.034, 7.096, 4.469], [6.457, 10.752, 10.84], [0.323, 6.876, 7.929], [8.788, 10.05, 4.707], [9.406, 8.472, 8.266], [8.795, 0.222, 6.639], [8.958, 7.686, 3.506], [8.867, 4.157, 3.844], [4.707, 10.789, 7.638], [3.883, 0.188, 1.949], [6.52, 8.792, 8.743], [3.655, 2.823, 2.177], [0.26, 1.779, 6.943], [10.37, 10.808, 0.327], [4.716, 9.298, 5.775], [2.994, 0.126, 4.181], [1.696, 8.981, 5.174], [5.213, 4.876, 5.984], [0.913, 5.884, 1.884], [3.156, 1.634, 6.482], [4.127, 2.855, 4.698], [2.888, 3.25, 9.534], [1.872, 7.067, 3.949], [8.029, 6.624, 9.217], [8.647, 8.932, 10.786], [3.279, 0.944, 8.921], [9.043, 7.052, 6.499], [10.579, 8.351, 1.296], [4.267, 7.151, 10.725], [1.812, 4.063, 7.207], [1.173, 1.498, 9.439], [7.766, 1.924, 10.466], [11.061, 9.419, 6.781], [2.968, 4.862, 3.489], [2.636, 1.563, 0.134], [6.938, 2.24, 4.295], [6.594, 4.551, 8.561]], "Si": [[8.546, 3.044, 0.263], [9.598, 9.542, 0.929], [10.479, 7.905, 7.02], [5.136, 8.687, 4.285], [8.212, 9.118, 3.5], [2.49, 4.515, 8.605], [3.899, 1.618, 1.179], [2.271, 6.103, 2.736], [5.952, 6.172, 5.431], [7.278, 5.256, 9.812], [6.342, 1.195, 10.494], [4.171, 3.812, 3.349]], "Zr": [[0.394, 1.295, 0.419], [9.325, 6.17, 4.681]]}}, "structure_relaxed_by_dft": {"cubic_cell_side_angstrom": 11.111, "positions_angstrom": {"Al": [[7.746, 7.771, 7.67], [7.262, 3.613, 3.188], [6.856, 9.162, 10.485], [9.352, 7.683, 9.798], [1.364, 0.938, 3.945], [0.738, 3.312, 6.158], [5.78, 9.442, 7.278], [5.323, 5.299, 7.681], [10.237, 0.868, 5.904], [3.752, 10.965, 5.996], [0.571, 7.161, 0.716], [1.75, 1.016, 7.744]], "B": [[3.668, 10.642, 3.11], [5.582, 6.921, 0.014], [0.512, 6.362, 9.15], [8.32, 10.257, 6.004], [4.594, 0.707, 8.571], [1.18, 7.785, 4.855], [3.065, 2.402, 5.365], [9.77, 3.432, 4.613], [1.032, 9.946, 5.986], [3.23, 7.273, 0.496], [6.061, 1.491, 4.799], [2.541, 1.935, 9.826]], "O": [[8.492, 4.446, 10.516], [1.751, 2.536, 4.823], [10.138, 2.67, 0.4], [5.679, 1.339, 9.037], [10.811, 6.815, 10.241], [7.393, 9.356, 6.537], [9.914, 2.108, 4.692], [0.408, 11.051, 5.062], [4.115, 9.366, 3.243], [0.006, 7.301, 5.451], [2.051, 7.793, 0.099], [0.944, 1.126, 2.305], [8.582, 9.897, 2.139], [3.415, 6.779, 1.787], [3.79, 5.436, 8.381], [5.381, 0.562, 5.296], [1.384, 5.397, 9.462], [6.324, 7.949, 0.459], [7.39, 5.923, 4.812], [5.678, 4.346, 3.153], [5.303, 1.853, 0.439], [6.158, 5.691, 10.88], [7.81, 3.193, 1.643], [6.62, 9.045, 3.76], [6.193, 6.949, 6.96], [2.075, 10.603, 6.817], [10.593, 4.295, 5.374], [5.027, 7.102, 4.47], [6.485, 10.761, 10.868], [0.318, 6.891, 7.923], [8.798, 10.017, 4.732], [9.412, 8.492, 8.274], [8.804, 0.219, 6.648], [8.96, 7.674, 3.498], [8.866, 4.16, 3.873], [4.717, 10.802, 7.644], [3.883, 0.191, 1.954], [6.521, 8.791, 8.766], [3.677, 2.828, 2.18], [0.276, 1.777, 6.956], [10.376, 10.823, 0.338], [4.72, 9.308, 5.782], [3.0, 0.132, 4.193], [1.685, 8.99, 5.162], [5.212, 4.887, 5.995], [0.935, 5.884, 1.85], [3.172, 1.635, 6.49], [4.135, 2.865, 4.7], [2.885, 3.265, 9.547], [1.832, 7.036, 3.967], [8.045, 6.639, 9.228], [8.659, 8.936, 10.805], [3.293, 0.961, 8.928], [9.038, 7.079, 6.508], [10.601, 8.361, 1.295], [4.277, 7.142, 10.755], [1.819, 4.071, 7.22], [1.179, 1.494, 9.452], [7.78, 1.933, 10.489], [11.077, 9.439, 6.793], [2.983, 4.872, 3.475], [2.647, 1.572, 0.136], [6.933, 2.215, 4.252], [6.61, 4.574, 8.557]], "Si": [[8.569, 3.055, 0.26], [9.605, 9.547, 0.934], [10.482, 7.926, 7.022], [5.135, 8.695, 4.288], [8.218, 9.112, 3.509], [2.501, 4.533, 8.614], [3.908, 1.618, 1.182], [2.275, 6.116, 2.737], [5.949, 6.182, 5.433], [7.299, 5.266, 9.816], [6.363, 1.187, 10.516], [4.186, 3.823, 3.348]], "Zr": [[0.402, 1.294, 0.425], [9.334, 6.177, 4.695]]}}, "run_times": ["melt and quench on the learned potential PET-MAD-S 1.6 (with VASP's single points, to correct its pressure), 6 runs (97 to 102 atoms): 6,254 to 8,025 s each on 4 vCPUs (AMD EPYC).", "r²SCAN+rVV10 relaxation in VASP, 6 runs (97 to 102 atoms): 274 to 536 s each on 16 vCPUs (AMD EPYC, Intel Xeon).", "r²SCAN response to a field in VASP, 4 runs (97 to 102 atoms): 743 to 1,811 s each on 16 vCPUs (AMD EPYC, Intel Xeon).", "r²SCAN+rVV10 force constants in VASP, 4 runs (97 to 102 atoms): 414 to 697 s each on 16 vCPUs (AMD EPYC).", "r²SCAN+rVV10 elastic constants in VASP, 6 runs (97 to 102 atoms): 563 to 1,054 s each on 16 vCPUs (AMD EPYC, Intel Xeon).", "HSE06 levels in VASP, 4 runs (97 to 102 atoms): 105 to 216 s each on 16 vCPUs (AMD EPYC, Intel Xeon).", "r²SCAN optical spectrum in VASP, 4 runs (97 to 102 atoms): 420 to 708 s each on 16 vCPUs (AMD EPYC, Intel Xeon)."]}